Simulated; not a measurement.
{"formula": "LaScPt2Ga2", "space_group": "P-3m1", "property": "electric field gradients and quadrupole couplings", "method": {"name": "r²SCAN", "program": "dft", "known_error": "These runs use's own PAW data, which differ from the ground state's."}, "notes": ["The gradients are for atoms at rest. Vzz is the tensor's principal value of largest size. A coupling is the size of eQVzz/h, for the isotope's tabulated quadrupole moment Q (Stone, IAEA, INDC(NDS)-0833, 2021).", "Spin–orbit coupling is left out, which can move the gradients at and beside Pt. In our tests it moved some heavy elements' by next to nothing, and Bi's in Bi₂Se₃ by over half.", "We haven't compared a gradient at Pt with measurement, so the known error doesn't cover it."], "caution": "Some of these results are doubtful; see the notes after them.", "structure": {"cell": {"a": 4.427, "c": 7.053}, "sites": [["La", "1a", 0, 0, 0], ["Sc", "1b", 0, 0, 0.5], ["Pt", "2d", "1/3", "2/3", 0.2982], ["Ga", "2d", "1/3", "2/3", 0.6969]], "relaxed_in": "r²SCAN", "starting_structure": "a calculated one from the Alexandria database"}, "values": {"sites": {"La": {"Vzz_1e21_V_per_m2": -8.74, "asymmetry": 0.0, "isotope": "139La", "quadrupole_coupling_size_MHz": 43.5, "highest_NQR_line_MHz": 9.32}, "Sc": {"Vzz_1e21_V_per_m2": 1.17, "asymmetry": 0.0, "isotope": "45Sc", "quadrupole_coupling_size_MHz": 6.24, "highest_NQR_line_MHz": 1.34}, "Pt": {"Vzz_1e21_V_per_m2": 36.4, "asymmetry": 0.0, "Vzz_axis": "along c (towards a neighbouring Ga)"}, "Ga": {"Vzz_1e21_V_per_m2": 12.8, "asymmetry": 0.0, "isotope": "69Ga", "quadrupole_coupling_size_MHz": 52.8, "highest_NQR_line_MHz": 26.4}}}, "ground_state": {"method": "r²SCAN", "program": "dft", "energy_above_hull_meV_per_atom": 0, "magnetic_order": "none"}, "notes_on_the_results": {"notes": ["By Löwdin's projections in the DFT code, Pt's d orbitals hold 8.97 electrons, and dxy + dx²−y² − (dxz + dyz)/2 − dz² is −0.05, with z along the axis of Vzz. These counts move charge from anions to cations, so they compare only between sites with like neighbours, and to about 0.03 electron. A positive imbalance makes Vzz more positive, but uneven p orbitals, which aren't counted, often outweigh it.", "The gradient at Pt is what is left of large parts that cancel.", "At La, Sc and Ga, a coarser mesh of k-points may change the gradient by up to a quarter, or by 0.04 × 10²¹ V/m² where it is small."]}, "run_times": {"this_property": ["r²SCAN single point with electric field gradients (6 atoms, 3,600 k-points): 66 s on 4 vCPUs (Intel Xeon).", "r²SCAN single point with electric field gradients on a coarser k-mesh as a check (6 atoms, 1,944 k-points): 46 s on 4 vCPUs (Intel Xeon).", "r²SCAN single point (6 atoms, 847 k-points): 13 s on 4 vCPUs (AMD EPYC).", "Together these used 8.3 vCPU-minutes."]}}